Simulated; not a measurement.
{"subject": "Segregation of Al to the coincidence interface of Rh(111) with Al-terminated α-Al2O3(0001)", "series": ["Guests at the coincidence interface of Rh(111) with Al-terminated α-Al2O3(0001), in which the guest changes", "Al at the interfaces of Rh (fcc), in which the other material or the faces that meet changes"], "method": "Plane-wave PAW r²SCAN, at a cutoff of 540 eV, with no spin–orbit coupling, zero-point energy or entropy. The periodic cell has 164 sites and one guest for every 0.75 nm² of the interface, 9.3 Å from its images. Its size is fixed, and its second interface, whose atoms are held, is 15.2 Å away across the Rh. The learned potential PET-MAD proposed forms at the interface from 19 starts. r²SCAN relaxed 6 of those forms, mostly the likeliest to be lowest. The perfect crystal, in a cell of 108 sites, was searched likewise. The starts had the guest both on sites and in holes, and an atom that it replaces goes to the perfect crystal. A guest beside a vacancy wasn't tried, and a large one may lie lower there. Nor was it tried on the sites of the Al2O3 or inside that, where it may lie lower. Relaxations ran to 0.015 eV/Å, looser than the program's default, on 6 k-points with a Gaussian smearing of 0.25 eV. Each energy is a single point on 33 k-points, at a smearing of 0.15 eV, with a search for lower electronic states, extrapolated to no smearing. In those the program solves a few k-points and interpolates to the rest, which isn't its default, and the search's trials take a coarser mesh. The other cells' meshes are about as dense. The other methods are such single points on r²SCAN's lowest structures, scaled to their own volume of Rh: PBEsol (510 eV, lengths × 0.9943) and RPBE (510 eV, lengths × 1.0142). Neighbours are an element's atoms up to 1.25 times as far as its nearest. A Bader charge is left out where the program warned that the basins are ill-defined. A segregation energy is a form's energy less that of the guest's lowest form in the perfect crystal, so a negative one means that the interface binds it. Whether the guest would dissolve or precipitate isn't tested.", "known_errors": "In our tests on 6 cases at interfaces, twice the area moved the lowest segregation energy by 0.04 eV on average (8% of the mean size, and at most 0.11 eV), and the change in the work of separation by 0.07 eV on average (8% of the mean size, and at most 0.18 eV). Harder searches on other potentials found a form over 0.05 eV lower, in the bulk or at the interface, in none of 20 random cases, and on the faces in 4 of 20. None of those tests had a compound wire or SiO2. ", "lab_check": "Too few measurements could be compared to pass or fail our segregation energies at interfaces. Against the only one, a loosely measured enthalpy at Al's interface with Al₂O₃, r²SCAN bound the guest too weakly, by 57% of the measured size.", "clean_interface": {"method": "r²SCAN", "surface_cells_of_wire_and_partner": [3, 1], "angle_between_their_shortest_lattice_vectors_deg": 30.0, "wire_strain_percent": 0, "partner_principal_strains_percent": [-2.2, -2.2], "wire_thickness_A": 15.2, "partner_thickness_A": 9.7, "wire_atoms_in_a_full_layer": 12, "wire_atoms_added_at_the_interface": 0, "wires_outer_layers": [{"atoms": 12, "spacing_from_the_partners_first_layer_A": 1.94}], "pairs_across_the_interface": {"Rh-Al": {"shortest_A": 2.54, "within_3.16_A": {"pairs_per_nm2": 16.0, "mean_A": 2.54}}, "Rh-O": {"shortest_A": 2.33, "within_2.5_A": {"pairs_per_nm2": 16.0, "mean_A": 2.33}}}, "work_of_separation_J_m2": 1.43, "work_of_parting_one_layer_within_the_wire_J_m2": 4.7, "found_by": "learned potentials' searches over translations and the number of the wire's atoms, with the lowest forms relaxed in r²SCAN. The orientation and termination were chosen, and the interface was kept sharp.", "works_between_the_materials": "They're of this form in a slab with the oxide's far face bare, since a second interface raises them."}, "doubts": ["Some of these results are doubtful; see the notes after them."], "in_the_perfect_crystal": [{"form": "in place of Rh", "r²SCAN": {"site_without_the_guest": {"neighbours": "12 Rh at a mean 2.69 Å", "Voronoi_volume_A3": 13.7}, "guest_to_neighbours_A": {"Rh": [2.68, 2.68, 2.68, 2.68, 2.68, 2.68, 2.68, 2.68, 2.68, 2.68, 2.68, 2.68]}, "guest_Voronoi_volume_A3": 13.6, "largest_move_of_the_host_A": 0.01, "guest_Bader_charge_e": 2.13}}], "at_the_interface": [{"form": "in place of Rh, 3.1 Å from the plane", "such_places_per_nm2": 5.33, "r²SCAN": {"site_without_the_guest": {"neighbours": "12 Rh at a mean 2.68 Å", "Voronoi_volume_A3": 13.5}, "guest_to_neighbours_A": {"Rh": [2.62, 2.62, 2.62, 2.67, 2.67, 2.67, 2.67, 2.67, 2.67, 2.68, 2.68, 2.68]}, "guest_Voronoi_volume_A3": 13.3, "largest_move_of_the_host_A": 0.04, "segregation_energy_eV": -0.39}}, {"form": "in place of Rh, 3.2 Å from the plane", "such_places_per_nm2": 5.33, "r²SCAN": {"site_without_the_guest": {"neighbours": "12 Rh at a mean 2.68 Å", "Voronoi_volume_A3": 13.5}, "guest_to_neighbours_A": {"Rh": [2.62, 2.62, 2.63, 2.67, 2.67, 2.67, 2.67, 2.67, 2.67, 2.68, 2.68, 2.68]}, "guest_Voronoi_volume_A3": 13.3, "largest_move_of_the_host_A": 0.03, "segregation_energy_eV": -0.38}}, {"form": "in place of Rh, 3.1 Å from the plane (the roomiest site)", "such_places_per_nm2": 5.33, "r²SCAN": {"site_without_the_guest": {"neighbours": "12 Rh at a mean 2.70 Å", "Voronoi_volume_A3": 13.8}, "guest_to_neighbours_A": {"Rh": [2.65, 2.65, 2.65, 2.67, 2.67, 2.67, 2.67, 2.67, 2.68, 2.75, 2.75, 2.76]}, "guest_Voronoi_volume_A3": 13.7, "largest_move_of_the_host_A": 0.02, "segregation_energy_eV": -0.28}}, {"form": "in place of Rh, 1.0 Å from the plane (the tightest site)", "such_places_per_nm2": 15.99, "r²SCAN": {"site_without_the_guest": {"neighbours": "1 O at a mean 2.33 Å, 1 Al at a mean 2.54 Å and 9 Rh at a mean 2.69 Å", "Voronoi_volume_A3": 13.5}, "guest_to_neighbours_A": {"O": [2.04], "Rh": [2.57, 2.58, 2.61, 2.62, 2.75, 2.76, 2.82, 2.82, 2.84], "Al": [2.62]}, "guest_Voronoi_volume_A3": 13.2, "largest_move_of_the_host_A": 0.16, "guest_Bader_charge_e": 2.12, "segregation_energy_eV": -0.05}}, {"form": "interstitial, 0.5 Å from the plane, towards the Al2O3", "such_places_per_nm2": 5.33, "r²SCAN": {"nearest_site_of_the_clean_cell_A": 1.69, "guest_to_neighbours_A": {"O": [1.79, 1.79, 1.79], "Rh": [2.39, 2.39, 2.39]}, "guest_Voronoi_volume_A3": 9.3, "largest_move_of_the_host_A": 0.45, "segregation_energy_eV": 0.08}}, {"form": "interstitial, 0.4 Å from the plane, towards the Al2O3", "such_places_per_nm2": 5.33, "r²SCAN": {"nearest_site_of_the_clean_cell_A": 1.79, "guest_to_neighbours_A": {"O": [1.84, 1.84, 1.84], "Al": [2.33, 2.74, 2.74, 2.74], "Rh": [2.36, 2.36, 2.36]}, "guest_Voronoi_volume_A3": 9.4, "largest_move_of_the_host_A": 0.41, "segregation_energy_eV": 1.26}}], "lowest_form": {"segregation_energy_eV": {"r²SCAN": -0.39, "PBEsol": -0.37, "RPBE": -0.36}, "agreement": "The methods agree on the sign. In r²SCAN, PBEsol and RPBE the interface binds the guest. They span 0.03 eV, or 8% of the largest."}, "cohesion": {"method": "The cell is parted between its two materials by 13 Å of vacuum, with a dipole correction, and relaxed. The change in the work of separation is the guest's energy on the faces less that in its lowest form at the interface (Rice and Wang's measure), so a positive one strengthens it and a negative one embrittles it. This is ideal brittle parting, with no plasticity, and it matters only as far as the guest gathers there. r²SCAN relaxed 5 of the potential's forms on the faces. The two materials stay joined at the cell's second interface.", "lab_check": "This sort missed its lab check, of the sign of a guest's effect on adhesion. With the guest in the lowest form that counted on either face, r²SCAN (in some cases r²SCAN+rVV10) had the right sign in 12 of 13 cases where it lowers a measured adhesion, and in 6 of 11 where it raises one (3 of 11 before we found values on oxides' faces unsound, and stopped counting them). With the guest kept on the wire's face those were 9 of 13 and 9 of 11. Most of the measurements are loose, and a bare face can be far more reactive than a real one.", "doubts": ["Some of these results are doubtful; see the notes after them."], "with_the_guest_on_the_face_of_the_wire": {"form": "in place of Rh, 2.1 Å beneath the outermost plane of the face of Rh", "r²SCAN": {"site_without_the_guest": {"neighbours": "12 Rh at a mean 2.68 Å", "Voronoi_volume_A3": 13.5}, "guest_to_neighbours_A": {"Rh": [2.61, 2.61, 2.61, 2.67, 2.67, 2.67, 2.67, 2.67, 2.67, 2.69, 2.69, 2.69]}, "guest_Voronoi_volume_A3": 13.3, "largest_move_of_the_host_A": 0.02, "guest_Bader_charge_e": 2.18, "change_in_work_function_eV": -0.04, "segregation_energy_eV": -0.32}, "change_in_work_of_separation_eV_per_guest": {"r²SCAN": 0.08, "PBEsol": 0.09, "RPBE": 0.08}, "at_this_coverage": {"r²SCAN": {"J_m2": 0.02, "percent_of_the_clean_work": 1.2}}, "agreement": "The methods agree on the sign. In r²SCAN, PBEsol and RPBE it raises the work of this parting, which may not be the easiest. They span 0.01 eV, or 11% of the largest."}, "with_the_guest_on_the_face_of_the_other_material": "No value is given. In this cell a guest there can trade electrons with the wire, through the second interface, which it couldn't once they were parted. ", "notes_on_the_results": {"doubts": ["In r²SCAN, on the faces, the cell without the guest is magnetic, which may be an artefact."]}}, "structure": {"about": "The lowest form at the interface, relaxed in r²SCAN, in Å, from the guest outwards. The interface is normal to z.", "cell": [[8.062, 4.655, 0.0], [-8.062, 4.655, 0.0], [0.0, 0.0, 24.9]], "atoms": "Al 0.00 0.00 0.00; Rh -0.06 1.52 2.13; Rh 1.35 -0.71 2.13; Rh -1.29 -0.82 2.13; Rh -1.33 -2.31 -0.03; Rh 2.67 0.00 -0.04; Rh -1.33 2.31 -0.04; Rh -2.67 0.00 0.00; Rh 1.33 2.31 0.00; Rh 1.34 -2.31 0.00; Rh -1.34 0.77 -2.19; Rh 0.00 -1.54 -2.19; Rh 1.34 0.77 -2.19; Rh -2.69 -1.55 -2.19; Rh 0.00 3.10 -2.19; Rh 2.69 -1.55 -2.19; Rh 2.75 1.50 2.16; Rh -2.68 1.63 2.16; Rh -0.08 -3.13 2.16; Rh 3.96 -0.82 2.15; Rh -1.27 3.84 2.16; Rh -2.69 -3.02 2.16; Rh 4.03 2.33 -0.02; Rh 0.00 -4.65 -0.02; Rh -4.03 2.33 -0.02; Rh -4.03 0.78 -2.20; Rh 4.03 0.78 -2.20; Rh -1.34 -0.77 -4.40; Rh 1.34 -0.77 -4.40; Rh 0.00 1.55 -4.40; Rh -4.11 -0.82 2.16; O -1.25 -0.86 4.50; O 1.37 -0.66 4.50; O -0.12 1.52 4.51; Al 1.34 2.32 4.10; Al -2.68 -0.01 4.10; Al 1.35 -2.32 4.10; Rh 5.37 0.00 0.00; Rh -5.38 0.00 -0.04; Rh -2.69 1.55 -4.41; Rh 2.69 1.55 -4.41; Rh 0.00 -3.11 -4.41; O -0.11 -3.13 4.49; O -2.65 1.67 4.49; O 2.77 1.47 4.49; Al 0.00 0.00 5.48; Rh -5.29 1.50 2.16; Rh -5.37 -1.55 -2.20; Rh 5.37 -1.55 -2.20; O -2.65 -2.99 4.49; O -1.26 3.79 4.49; O 3.91 -0.80 4.49; Rh -1.35 3.87 -4.40; Rh -2.68 -3.10 -4.40; Rh 4.03 -0.77 -4.40; Rh 2.68 -3.10 -4.40; Rh -4.03 -0.77 -4.40; Rh 1.35 3.87 -4.40; O -4.15 -0.80 4.49; Al -1.34 -2.32 5.73; Al -1.34 2.33 5.73; Al 2.69 0.00 5.73; Rh 0.00 0.00 -6.59; Al 5.38 0.00 4.10; O 0.01 -1.45 6.66; O -1.26 0.72 6.66; O 1.26 0.73 6.67; Rh -6.72 -0.68 2.16; O -5.29 1.47 4.49; Rh 6.72 0.77 -2.20; Rh -6.72 0.77 -2.20; Rh -2.69 0.00 -6.61; Rh 1.34 2.33 -6.61; Rh 1.35 -2.33 -6.61; Rh -1.34 -2.33 -6.61; Rh 2.69 0.00 -6.61; Rh -1.34 2.33 -6.61; Al -4.03 2.33 5.47; Al 0.00 -4.65 5.47; Al 4.03 2.33 5.47; O -2.78 -1.60 6.66; O 2.77 -1.61 6.66; O 0.01 3.20 6.66; O -4.02 0.87 6.65; O 1.26 -3.92 6.65; O 2.77 3.05 6.65; O 4.04 0.87 6.65; Al -5.37 0.00 5.73; Al -2.69 0.00 7.59; Al 1.35 -2.33 7.59; Al 1.35 2.33 7.59; Rh -4.03 2.33 -6.59; Rh 0.00 -4.65 -6.59; Rh 4.03 2.33 -6.59; Al 0.00 0.00 8.08; O -6.68 -0.66 4.49; Rh 5.37 0.00 -6.61; Rh -5.37 0.00 -6.61; O 5.29 -1.59 6.65; Rh 0.00 -1.54 -8.78; Rh -1.33 0.77 -8.78; Rh 1.33 0.77 -8.78; O -1.45 -0.74 8.87; O 1.37 -0.88 8.87; O 0.08 1.62 8.87; Al 5.38 0.00 7.59; Rh 0.00 3.12 -8.78; Rh -2.70 -1.56 -8.78; Rh 2.70 -1.56 -8.78; Al -4.03 -2.33 8.07; Al 4.03 -2.33 8.07; O -2.67 1.45 8.87; O 0.08 -3.03 8.87; O 2.59 1.59 8.87; O 6.80 0.72 6.65; Rh -4.03 0.79 -8.78; Rh 2.70 3.09 -8.78; Rh 1.33 -3.88 -8.78; Rh 4.03 0.79 -8.78; O -3.95 -0.70 8.86; O 2.59 -3.07 8.86; O 1.37 3.77 8.86; O 4.12 -0.70 8.86; Al -1.34 -2.33 9.92; Al -1.34 2.33 9.92; Al 2.69 0.00 9.92; Rh 5.36 -1.56 -8.78; O 5.40 1.45 8.86; Al -2.69 0.00 10.17; Al 1.35 -2.33 10.17; Al 1.35 2.33 10.17; Rh -1.35 -0.78 -10.94; Rh 1.36 -0.78 -10.94; Rh 0.00 1.56 -10.94; O 6.62 -0.74 8.86; Rh 6.73 0.77 -8.78; O -0.04 -1.62 11.04; O -1.38 0.84 11.04; O 1.42 0.78 11.04; Al -5.37 0.00 9.92; Rh 0.00 -3.09 -10.94; Rh -2.67 1.55 -10.94; Rh 2.68 1.54 -10.94; Al -8.06 0.00 8.07; O -2.61 -1.55 11.04; O 2.65 -1.48 11.04; O -0.04 3.04 11.04; Al 5.38 0.00 10.17; Al 0.00 0.00 11.63; Rh -2.67 -3.11 -10.94; Rh -1.35 3.87 -10.94; Rh -4.03 -0.76 -10.94; Rh 4.03 -0.76 -10.94; O -1.38 -3.81 11.04; O -2.61 3.10 11.04; O 3.99 0.71 11.04; O -4.07 0.71 11.04; Rh -5.38 1.54 -10.94; O -5.41 -1.48 11.04; Al -4.03 -2.33 11.63; Al 4.03 -2.33 11.63; Rh -6.71 -0.78 -10.94; O -6.64 0.78 11.04; Al -8.06 0.00 11.63"}, "notes_on_the_results": {"doubts": ["In r²SCAN, at the interface, the cell without the guest is magnetic, which may be an artefact."]}, "run_times": ["relaxations with the learned potential PET-MAD, which propose the guest's sites, 3 runs (108 to 164 atoms): 85 to 288 s each on 16 vCPUs (AMD EPYC).", "r²SCAN relaxation, 11 runs (108 to 165 atoms): 141 to 1,216 s each on 8 vCPUs (AMD EPYC, Intel Xeon).", "r²SCAN single point, with a search for lower electronic states, in the DFT code, 3 runs (108 to 164 atoms): 40 to 174 s each on one H100.", "r²SCAN single point, with a search for lower electronic states, in the DFT code (108 atoms): 490 s on 16 vCPUs (Intel Xeon).", "PBEsol stresses of the perfect crystal, for its lattice, in the DFT code (1 atoms): 6 s on 16 vCPUs (AMD EPYC).", "PBEsol single point, with a search for lower electronic states, in the DFT code (108 atoms): 183 s on 16 vCPUs (AMD EPYC).", "PBEsol single point, with a search for lower electronic states, in the DFT code, 5 runs (108 to 165 atoms): 31 to 119 s each on one H200.", "RPBE stresses of the perfect crystal, for its lattice, in the DFT code (1 atoms): 5 s on 16 vCPUs (AMD EPYC).", "RPBE single point, with a search for lower electronic states, in the DFT code (108 atoms): 287 s on 16 vCPUs (AMD EPYC).", "RPBE single point, with a search for lower electronic states, in the DFT code, 3 runs (108 to 164 atoms): 22 to 61 s each on one H100.", "r²SCAN single point, with a search for lower electronic states, in the DFT code, 9 runs (164 to 165 atoms): 86 to 271 s each on one H200.", "RPBE single point, with a search for lower electronic states, in the DFT code, 3 runs (164 to 165 atoms): 33 to 115 s each on one H200.", "r²SCAN relaxation, 4 runs (164 to 165 atoms): 18 to 25 s each on one H200.", "r²SCAN relaxation, 4 runs (164 to 165 atoms): 422 to 1,825 s each on 16 vCPUs (AMD EPYC, Intel Xeon).", "PBEsol single point, with a search for lower electronic states, in the DFT code (164 atoms): 54 s on one H100."]}